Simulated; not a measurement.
{"step": "MoF6* → MoF5* + F*", "face": "Mo(111)", "about": "Part of a network of reactions for the thermal atomic layer deposition of Mo on itself. The slab was cut from the crystal at rev-vdW-DF2's lattice (a = 3.149 Å), and is 9.7 Å thick, with its lowest 50% of atoms held. In rev-vdW-DF2 its surface energy is 8% above that of the lowest face that was tried, (110). In rev-vdW-DF2's tests of this slab with Cl, CO and an adatom, a finer k-mesh than the energies' moved an energy of adsorption by up to 0.03 eV (1.5%), a wider cell (where the site was the same) by 0.010 eV (0.6%), and more held layers by 0.06 eV (3.7%), where the percentages are of those energies' mean size.", "method": "Plane-wave PAW DFT in our DFT code. rev-vdW-DF2 made the structures and vibrations, from starts that learned potentials proposed, and r²SCAN+rVV10, optB88-vdW and RPBE are single points on those structures. optB88-vdW is close kin to rev-vdW-DF2, so their agreement shows little, and RPBE has no dispersion, so it binds large fragments too weakly. A star marks what is adsorbed. Each fragment is alone in its cell on a clean face, where a film that grows is crowded and rough. Energies are electronic, with no zero-point energy unless they say so. The slab is Mo84, with its lowest 42 atoms held, in a cell of 1.20 nm² by 27.5 Å, with a dipole correction. Its k-mesh is 2×2 shifted for structures and 3×3 shifted for energies, which are extrapolated from a Gaussian smearing of 0.2 eV. Each energy had a search for lower electronic states. rev-vdW-DF2's also tested for a magnet, and the other methods have spin only where it found one. Wavenumbers are with the slab held still, so by the reduced mass the stretch of a bond to one of its atoms is too low, by up to about half where that atom is much the lighter. Reactants and products are each at their lowest found, and apart, from runs that aren't among those timed here. For a metal complex that any cycle doses, a whole silane, H2, O2, O3 and N2O, that is only among the forms in which it lands from the gas. Free molecules and solids were relaxed in rev-vdW-DF2 too, in cells and meshes of their own, and each method has one cutoff for them and the slab. Atoms count as bonded within 1.22 times the sum of their covalent radii plus 0.1 Å, and hollows of different stacking aren't told apart.", "search": "The learned potential PET-MAD began 18 scans and 40 guesses with the bonds half made, and refined the lowest, which it also tried at 24 other places. Another learned potential climbed from 32 copies of the lowest tops. DFT tried 2 of the lowest paths, and a lower one may exist. Moves between sites and conformers are taken to be faster than the step. One calculator jumped between all these structures, which is the likely cause of any warning on its trajectory's energy.", "known_errors": ["Against 15 barriers of small molecules on Ru, Rh, Ir and NiAl, derived from measurements (three are those of functionals that match molecular beams, one of them RPBE), the mean absolute error was 0.41 eV (46% of the mean size) in rev-vdW-DF2, 0.50 (55%) in r²SCAN+rVV10, 0.35 (39%) in optB88-vdW and 0.16 (18%) in RPBE. On average rev-vdW-DF2 put the 7 from the gas 0.56 eV (77%) too low, the 5 splittings on the surface 0.29 eV (31%) too low and the 3 recombinations 0.28 eV (22%) too high. In rev-vdW-DF2, 29 differences between them of over 0.2 eV (0.87 on average) were 58% off, and 86% had the right sign. So rev-vdW-DF2 missed our pass mark (0.2 eV and 25%, with differences under 50% off and 85% right in sign). RPBE met it. Trends between faces are barely tested. No measured case had a halogen, a precursor or a large ligand, or was on Mo or a silicide.", "In all 26 whole reactions that were checked against tabulated enthalpies (of metal halides, carbonyls and RuO₄), all four methods put the way from the gaseous precursor to the film too far uphill, by a mean 1.6 to 1.9 eV a molecule (47% to 57% of the mean size). Their spread doesn't show this error, and how it's shared among the steps is unknown.", "A random 162 steps were searched again on PET-MAD alone, about three times as hard and from another seed. In rev-vdW-DF2 its top was over 0.1 eV lower (about 14% of a typical barrier) in 24, and that much higher in 11. Only 10 of the lower ones were converged saddles that lead to the products, and those were at most 0.5 eV lower.", "As a test of the program alone, VASP made r²SCAN+rVV10 single points on the same structures for 1099 steps of smaller fragments without spin. Its barriers differed from our DFT code's by a mean 0.004 eV (0.6% of their mean size), and by at most 0.03."], "outcome": "The top is a saddle that was converged on DFT's forces, with a negative curvature along its mode. DFT relaxations from its two sides gave the structures before and after it. Those could stop at 0.05 eV/Å, so either may be a shelf and no true minimum. The saddle's mode hardly changes the reacting Mo–F distance, so it's mainly another motion, such as a turn, a slide or an approach to the slab.", "top_above_the_reactants_eV": {"rev-vdW-DF2": 0.08, "r²SCAN+rVV10": -0.19, "optB88-vdW": 0.06, "RPBE": 0.35, "range": "0.54 eV, 318% of their mean size (0.27 eV without RPBE)"}, "top_above_the_free_molecule_eV": {"rev-vdW-DF2": -3.17, "r²SCAN+rVV10": -4.26, "optB88-vdW": -3.45, "RPBE": -2.26, "range": "2.00 eV, 61% of their mean size (1.09 eV without RPBE)", "signs": "agree"}, "reaction_energy_eV": {"rev-vdW-DF2": -2.36, "r²SCAN+rVV10": -2.43, "optB88-vdW": -2.22, "RPBE": -1.73, "range": "0.70 eV, 32% of their mean size (0.21 eV without RPBE)", "signs": "agree"}, "rates": {"about": "By transition-state theory, at kT/h over the highest in free energy of the top and the two sides, with no tunnelling, diffusion or count of equivalent paths. Where two fragments meet, a constant is per site, and is to be multiplied by both coverages. The adsorbate's atoms vibrate harmonically on a rigid slab, with imaginary modes and those under 50 cm⁻¹ raised to that, which understates the entropy of what is loosely bound.", "°C": [200, 300, 400], "forward": {"rev-vdW-DF2_zero_point_change_to_the_top_eV": 0.01, "rev-vdW-DF2_prefactor_over_the_top_at_300_°C_per_s": "2.0e+11", "log10_rate_constant_per_s": {"rev-vdW-DF2": [10.4, 10.5, 10.6], "r²SCAN+rVV10": [13.0, 12.9, 12.7], "optB88-vdW": [10.6, 10.7, 10.8], "RPBE": [7.5, 8.2, 8.6], "range": [5.5, 4.7, 4.1], "range_without_RPBE": [2.6, 2.4, 2.1]}}, "backward": {"rev-vdW-DF2_zero_point_change_to_the_top_eV": -0.03, "rev-vdW-DF2_prefactor_over_the_top_at_300_°C_per_s": "1.6e+13", "log10_rate_constant_per_s": {"rev-vdW-DF2": [-12.6, -8.0, -4.9], "r²SCAN+rVV10": [-10.6, -6.2, -3.3], "optB88-vdW": [-10.8, -6.5, -3.6], "RPBE": [-8.7, -4.9, -2.1], "range": [3.9, 3.1, 2.8], "range_without_RPBE": [2.0, 1.8, 1.6]}}, "from_the_gas": {"about": "Of an ideal gas that is trapped at every collision, and then either leaves or takes this step, on 15 sites a nm².", "collisions_per_site_and_s_at_10_Pa": [5600.0, 5100.0, 4700.0], "log10_chance_per_collision": {"rev-vdW-DF2": [0.0, 0.0, 0.0], "r²SCAN+rVV10": [0.0, 0.0, 0.0], "optB88-vdW": [0.0, 0.0, 0.0], "RPBE": [0.0, 0.0, 0.0], "range": [0.0, 0.0, 0.0], "range_without_RPBE": [0.0, 0.0, 0.0]}}}, "in_rev-vdW-DF2": {"apart": {"MoF6*": "F to 1 Mo (×3)", "MoF5*": "Mo to 7 Mo; F to 2 Mo (×2); F to 1 Mo (×2)", "F*": "F to 1 Mo"}, "along_the_path": {"before": {"eV_against_the_top_on_the_structures_mesh": -0.05, "parting_Mo1–F2_Å": 2.2, "bonded": "F to 2 Mo; F to 1 Mo (×3)"}, "top": {"eV_against_the_top_on_the_structures_mesh": 0.0, "parting_Mo1–F2_Å": 2.2, "bonded": "Mo to 1 Mo; F to 2 Mo; F to 1 Mo (×3)"}, "after": {"eV_against_the_top_on_the_structures_mesh": -1.44, "parting_Mo1–F2_Å": 3.4, "bonded": "Mo to 5 Mo; F to 2 Mo (×3); F to 1 Mo (×2)"}}, "at_the_top": {"bonds_to_the_slab_Å": {"Mo1–Mo(s)": [3.28], "F2–Mo(s)": [2.18, 2.23], "F4–Mo(s)": [2.08], "F5–Mo(s)": [2.24], "F7–Mo(s)": [2.04]}, "own_bonds_Å": {"Mo1–F2": 2.2, "Mo1–F3": 1.87, "Mo1–F4": 2.1, "Mo1–F5": 2.03, "Mo1–F6": 1.88, "Mo1–F7": 2.15}, "bader_charge_e": -1.78, "bader_charges_e": {"Mo1": 2.24, "F2": -0.74, "F3": -0.57, "F4": -0.7, "F5": -0.7, "F6": -0.58, "F7": -0.73}, "work_function_eV": {"clean": 4.27, "with_it": 5.49}, "d_band_centre_of_the_bonded_atoms_when_clean_eV": -0.12, "moment_of_the_cell_μB": 2.16, "largest_move_of_a_slab_atom_Å": 0.16, "wavenumbers_cm-1": "41i 38 66 75 77 124 131 146 175 203 212 233 255 288 320 345 397 410 442 602 647", "structure_Å": "Mo1 0.00 0.00 2.57; F2 -1.61 0.88 1.36; F3 1.02 -0.59 4.02; F4 -0.75 -1.91 2.15; F5 0.58 1.91 2.16; F6 -1.44 0.28 3.75; F7 1.92 -0.47 1.73; Mo(s) -0.27 2.14 0.10; Mo(s) -1.91 0.14 -0.67; Mo(s) -1.06 -2.33 0.14; Mo(s) 3.05 -0.78 0.05"}}, "notes": ["MoF6* is taken as it lands from the gas, with no full bond from its Mo to the slab. A form with one may be much lower, and may be the one in which it lands on another face.", "In r²SCAN+rVV10 the top lies below the reactants or the products, so the barrier is only the rise to the higher of those."], "run_times": ["a search for a fragment's poses with the learned potential PET-MAD (91 atoms): 872 s on 16 vCPUs (Intel Xeon).", "a search for a step's saddles with the learned potential PET-MAD (91 atoms): 2,044 s on 16 vCPUs (Intel Xeon).", "rev-vdW-DF2 search for a saddle and its ends in our DFT code, with the learned potential PET-MAD choosing the steps, 3 runs (91 atoms): 1,193 to 12,018 s each on 16 vCPUs (AMD EPYC, Intel Xeon).", "rev-vdW-DF2 relaxation of a slab in our DFT code (84 atoms): 71 s on 16 vCPUs (Intel Xeon).", "rev-vdW-DF2 single point on a slab in our DFT code, with a search for lower electronic states, 3 runs (84 to 91 atoms): 73 to 630 s each on 16 vCPUs (AMD EPYC, Intel Xeon).", "r²SCAN+rVV10 single point on a slab in our DFT code, with a search for lower electronic states, 2 runs (84 to 91 atoms): 220 to 1,663 s each on 16 vCPUs (AMD EPYC, Intel Xeon).", "optB88-vdW single point on a slab in our DFT code, with a search for lower electronic states, 2 runs (84 to 91 atoms): 70 to 445 s each on 16 vCPUs (AMD EPYC).", "RPBE single point on a slab in our DFT code, with a search for lower electronic states, 2 runs (84 to 91 atoms): 80 to 330 s each on 16 vCPUs (AMD EPYC).", "searches for saddles and their ends with a learned potential, and not DFT (91 atoms): 21 s on one shared H100.", "rev-vdW-DF2 relaxation of a held top in our DFT code, with the learned potential PET-MAD choosing the steps (91 atoms): 370 s on 16 vCPUs (Intel Xeon).", "rev-vdW-DF2 force constants of an adsorbate by finite differences in our DFT code, 2 runs (91 atoms): 1,305 to 2,417 s each on 16 vCPUs (Intel Xeon)."]}